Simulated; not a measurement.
{"formula": "BaAu12Al6", "space_group": "R-3m", "property": "plasma frequency and Fermi velocity", "method": {"name": "r²SCAN", "program": "The DFT code and BoltzTraP2 26.3.1", "known_error": "In our tests on 28 metals, its plasma frequencies missed the measured ones by 13% in the median and were mostly too high, most of all in the magnets Fe and FeSn, at 1.7 and 2.6 times the measured."}, "notes": ["BoltzTraP2 interpolated the bands from 4237 irreducible k-points. The sums over the Fermi surface are at 300 K, without spin–orbit coupling. The plasma frequency is Drude's, unscreened. All electrons are taken to have one mean free path λ, which isn't calculated. Correlations that make electrons heavier are left out."], "values": {"plasma_frequency_eV": 5.13, "rms_fermi_velocity_1e5_m_per_s": 8.51, "resistivity_times_mean_free_path_1e-16_ohm_m2": 16.7, "lowest_plasma_frequency_eV": 4.74, "highest_plasma_frequency_eV": 5.83, "resistivity_times_mean_free_path_along_best_axis_1e-16_ohm_m2": 13.2, "resistivity_times_mean_free_path_along_worst_axis_1e-16_ohm_m2": 19.2}, "structure": {"cell": {"a": 11.791, "c": 8.988}, "sites": [["Ba", "3a", 0, 0, 0], ["Au", "18g", 0.3812, 0, 0.5], ["Au", "18h", 0.0868, 0.9132, 0.3099], ["Al", "18h", 0.1379, 0.8621, 0.587]], "relaxed_in": "r²SCAN", "starting_structure": "a calculated one from the Alexandria database"}, "ground_state": {"method": "r²SCAN", "program": "dft", "energy_above_hull_meV_per_atom": 79, "magnetic_order": "none"}, "notes_on_the_results": {"notes": ["The plasma frequency is 4.74 eV in the ab plane and 5.83 along c, with a root mean square of 5.13. On their own k-mesh, these sums have 0.26 states per eV and atom at the Fermi level.", "The resistivity times λ is 19.2 × 10⁻¹⁶ Ω m² in the ab plane and 13.2 along c, with a harmonic mean of 16.7."]}, "run_times": {"this_property": ["r²SCAN single point with band energies, 17 runs (19 atoms, 175 k-points): from 16 s (bands at 34 k-points) to 3.8 min (bands at 706 k-points) on 16 vCPUs, summing to 31 min.", "BoltzTraP2, band interpolation and Boltzmann transport, 5 runs (19 atoms, 7 bands): from 5 s (34 irreducible k-points) to 15 s (1,335 irreducible k-points) on 4 vCPUs (AMD EPYC), summing to 39 s.", "BoltzTraP2, band interpolation and Boltzmann transport (19 atoms, 7 bands, 4,237 irreducible k-points): 71 s on 32 vCPUs (Intel Xeon).", "Together these used 9.0 vCPU-hours."]}}